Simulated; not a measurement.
{"formula": "TlDyTe2", "space_group": "R-3m", "property": "dielectric response", "method": {"name": "r²SCAN perturbation theory for the field, and r²SCAN+rVV10 finite displacements for the vibrations, at 0 K", "program": "our DFT code", "known_error": "In our tests against measurements, in r²SCAN, electronic permittivities of main-group and closed-shell compounds were typically 4% too high (65 crystals), and static ones from 20 to 40 were 16% off (20, mostly measured at room temperature), but no tested crystal had 4f in the core without being an oxide."}, "notes": ["In our tests on crystals that have gaps under 1.5 eV and no Pb or Bi, the electronic permittivity was up to 40% off.", "The indices and the reflectance, at normal incidence, hold well below the gap and above the vibrations, and the polarisability is by Clausius and Mossotti's relation. A single permittivity is a mean over directions, and the single index and the reflectance follow from the mean electronic permittivity. The principal indices are listed lowest first, and the birefringence is their spread.", "Tensors have x along a and y in the plane of a and b, and a Born tensor is that of the atom at its site's listed position, with a row for each direction of the field.", "The listed frequencies are harmonic, at Γ and transverse, with each degenerate set given once. Stability away from Γ wasn't calculated.", "The values leave out spin–orbit coupling.", "The remaining notes are on the crystal's structure and ground state.", "Dy is calculated as trivalent, with its 4f electrons held in the core, so their moment and levels are left out. Its PAW file is pslibrary's, regenerated with an added f projector that was set by agreement with VASP.", "Without spin–orbit coupling, a narrow gap in r²SCAN+rVV10 of a compound of Sb, Te, Hg or Tl can be too wide as well as too narrow.", "With spin–orbit coupling a gap in r²SCAN+rVV10 is usually too narrow, so it needn't be nearer the real one than the gap without.", "The ground state's values with spin–orbit coupling are our DFT code's without it, plus the changes that VASP finds in r²SCAN, since our DFT code can't add it with our PAW files that hold 4f electrons in the core."], "caution": "The crystal's structure or ground state is in some doubt; see the notes after the results.", "values": {"static_permittivity": 20.4, "electronic_permittivity": 9.03, "ionic_permittivity": 11.4, "refractive_index": 3.0, "principal_refractive_indices": [2.975, 2.975, 3.062], "birefringence": 0.086, "reflectance_below_the_gap": 0.251, "electronic_polarisability_Å3_per_formula_unit": 23.6, "static_permittivity_tensor": [[19.4, 0, 0], [0, 19.4, 0], [0, 0, 22.3]], "electronic_permittivity_tensor": [[8.85, 0, 0], [0, 8.85, 0], [0, 0, 9.37]], "born_charges_e": [{"site": "Tl", "mean": 2.26, "tensor": [[1.76, 0, 0], [0, 1.76, 0], [0, 0, 3.26]]}, {"site": "Dy", "mean": 3.76, "tensor": [[4.3, 0, 0], [0, 4.3, 0], [0, 0, 2.67]]}, {"site": "Te", "mean": -3.01, "tensor": [[-3.03, 0, 0], [0, -3.03, 0], [0, 0, -2.96]]}], "infrared_active_frequencies_cm-1": [44, 63, 106, 142], "permittivity_that_each_adds": [1.39, 3.62, 5.65, 0.69], "other_optical_frequencies_cm-1": [97, 120], "highest_polar_longitudinal_frequency_cm-1": 161}, "structure": {"cell": {"a": 4.399, "c": 24.271}, "sites": [["Tl", "3a", 0, 0, 0], ["Dy", "3b", 0, 0, 0.5], ["Te", "6c", 0, 0, 0.2384]], "relaxed_in": "r²SCAN+rVV10", "starting_structure": "a calculated one from the Materials Project"}, "ground_state": {"method": "r²SCAN+rVV10", "program": "our DFT code", "energy_above_hull_meV_per_atom": 0, "magnetic_order_without_4f_moments": "none"}, "notes_on_the_results": {"notes": ["Of the 11.4 that the ions add to the mean permittivity, 5.65 comes from the vibration at 106 cm⁻¹ (kinetic energy 56% Dy and 44% Te), 3.62 from that at 63 cm⁻¹ (65% Tl and 30% Te) and 1.39 from that at 44 cm⁻¹ (67% Tl, 18% Dy and 15% Te). The polar vibrations' mean frequency, weighted by what each adds and taken over inverse squares, is 72 cm⁻¹.", "The lowest optical vibration's kinetic energy is 67% Tl, 18% Dy and 15% Te, and the highest one's 69% Dy and 29% Te.", "The structure's symmetry forbids piezoelectricity.", "The remaining notes are on the crystal's structure and ground state.", "The ground state's band edges weren't searched for again with spin–orbit coupling, so its gap with that may be too wide."]}, "run_times": {"this_property": ["Our DFT code, r²SCAN+rVV10 finite-difference Γ-point phonons with their ground state (4 atoms, 108 k-points): 51 s on 16 vCPUs (AMD EPYC).", "Our DFT code, r²SCAN DFPT permittivity and Born charges with their ground state (4 atoms, 108 k-points, 864-point k-mesh for the field's response in a reduced basis, 1,176-point k-mesh for the sum of the electric susceptibility): 4.0 min on 4 vCPUs (AMD EPYC).", "Together these used 30 vCPU-minutes."]}}